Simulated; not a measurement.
{"formula": "TiFeRuSn", "space_group": "F-43m", "property": "dielectric response", "method": {"name": "PBEsol+U (U = 3.5 eV on Fe) perturbation theory, at 0 K", "program": "dft", "known_error": "In our tests of PBEsol on magnetic insulators, nearly all with a U, the electronic permittivity was typically 17% above the measured one (17 crystals, whose mean errors ran from 5 to 40%), and the static one typically 15% off, mostly too high, and at worst by about 43% (19, many measured at room temperature)."}, "notes": ["The values leave out spin–orbit coupling.", "The remaining notes are on the crystal's structure and ground state.", "r²SCAN puts the magnetic metals Cr, Fe and Co too low in energy beside many of their compounds, so one that has been made can seem unstable, most of all where that element is among its competing phases.", "r²SCAN can choose the wrong magnetic order, or give one to a crystal that really has none."], "caution": "Some of these results are doubtful; see the notes after them.", "structure": {"cell": {"a": 6.158}, "sites": [["Ti", "4a", 0, 0, 0], ["Fe", "4c", 0.25, 0.25, 0.25], ["Ru", "4d", 0.75, 0.75, 0.75], ["Sn", "4b", 0.5, 0.5, 0.5]], "relaxed_in": "r²SCAN", "starting_structure": "a calculated one from the Open Quantum Materials Database"}, "values": {"static_permittivity": null, "electronic_permittivity": null, "ionic_permittivity": null, "refractive_index": null, "principal_refractive_indices": null, "birefringence": null, "reflectance_below_the_gap": null, "electronic_polarisability_Å3_per_formula_unit": null, "static_permittivity_tensor": null, "electronic_permittivity_tensor": null, "born_charges_e": null, "infrared_active_frequencies_cm-1": null, "permittivity_that_each_adds": null, "other_optical_frequencies_cm-1": null, "highest_polar_longitudinal_frequency_cm-1": null}, "ground_state": {"method": "r²SCAN", "program": "dft", "energy_above_hull_meV_per_atom": 83, "magnetic_order": "antiferromagnetic"}, "notes_on_the_results": {"notes": ["Those differ slightly, which adds to the error of any difference between the runs, and can by itself fail a check.", "No permittivity is given. In r²SCAN the gap is under 0.3 eV, so the crystal was relaxed again in PBEsol+U, with a U of 3.5 eV on Fe. These results are for that crystal, and the structure that is given is the one from which it began. The new cell is 4.0% larger. Its largest moment is 2.6 μB, against the ground state's 1.1. In PBEsol+U the crystal has no gap, so it screens a steady field completely.", "The remaining notes are on the crystal's structure and ground state.", "Calculated moments can open a gap as narrow as this crystal's in one that is really a metal, as r²SCAN's do in TaSe₂, though a real gap may also be wider."]}, "run_times": {"this_property": ["r²SCAN+U single point, 10 runs (8 atoms, spin-polarised): from 7 s (49 k-points, light settings) to 3.6 min (108 k-points) on 4 vCPUs (Intel Xeon), summing to 11 min.", "r²SCAN+U single point (8 atoms, 864 k-points, spin-polarised): 28 s on 16 vCPUs (Intel Xeon).", "r²SCAN+U search for the lowest filling of the orbitals, 2 runs (8 atoms, 25 k-points, spin-polarised, light settings): 12 to 44 s each on 4 vCPUs (Intel Xeon).", "r²SCAN+U relaxation (8 atoms, 392 k-points, spin-polarised, 7 steps): 32 s on 16 vCPUs (Intel Xeon).", "r²SCAN+U single point, 2 runs (8 atoms, 49 k-points, spin-polarised, light settings): 33 to 50 s each on 4 vCPUs (Intel Xeon).", "PBEsol+U single point, 11 runs (8 atoms, spin-polarised): from 7 s (49 k-points, light settings) to 54 s (864 k-points) on 4 vCPUs (Intel Xeon), summing to 4.6 min.", "PBEsol+U search for the lowest filling of the orbitals, 2 runs (8 atoms, 25 k-points, spin-polarised, light settings): 6 to 37 s each on 4 vCPUs (Intel Xeon).", "PBEsol+U relaxation (8 atoms, 392 k-points, spin-polarised, 6 steps): 12 s on 16 vCPUs (Intel Xeon).", "PBEsol+U single point, 2 runs (8 atoms, 49 k-points, spin-polarised, light settings): 22 to 24 s each on 4 vCPUs (Intel Xeon).", "PBEsol+U single point with band energies (8 atoms, 864 k-points, bands at 180 k-points, spin-polarised): 23 s on 16 vCPUs (Intel Xeon).", "Together these used 1.7 vCPU-hours."]}}